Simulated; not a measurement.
{"formula": "LaPd2F11", "space_group": "I4/mcm", "property": "orbital make-up of the electronic states", "method": {"name": "r²SCAN, with Löwdin's projections of the states", "program": "our DFT code", "known_error": "In our tests on 61 crystals, our DFT code and VASP agreed within 0.05 eV on a centre and 1 point on a share nine times in ten, but another choice of orbitals often changes a share by 10 to 60% of itself, and typically moves a centre by 0.1 eV, or by 0.3 for an early metal's d and 0.7 for a metal's p."}, "notes": ["Our DFT code projects the states on free atoms' orbitals, made orthogonal by Löwdin's method, and our own script averages over energy, so counts and shares are approximate.", "A shell's centre is the mean energy of the middle 80% of its filled states, over all its element's atoms, and its marks are the means around their 10% and 90% points. Its count includes its share of the bonds, so a formally empty shell has one too.", "What a shell has below the lowest energy that is counted, as in the 2s bands of N, O and F, is left out, so its count can be short.", "Energies are from the valence-band top, and states are counted down to −12 eV. A shell may have gaps between its marks, so its centre is a mean and needn't be a level. Weight in a distant band can pull a mark far out, and the centre too.", "The shares of the highest filled and the lowest empty state are means over any states that are degenerate with them. Those within 0.3 eV can differ, since a flatter band nearby can outweigh that state.", "The rest of the states lies in shells that aren't named, such as most elements' outer s, or in no orbital, as between the atoms. Most metals' empty p shells aren't projected on, so their neighbours' counts and shares take in part of that weight.", "The d shell of La is wide enough to take in part of the neighbours' states, so its weight in the filled states can be too high.", "The f shell of La is empty in the free atom, so its count is mixed in from other states, and its weight in the filled states depends much on the projection.", "The remaining notes are on the crystal's structure and ground state.", "In our tests on compounds of Rh, Ir, Pd, Pt or Au with oxygen or a halogen, the gap in r²SCAN was typically 30 to 50% narrower than HSE06's, which may itself be too wide."], "structure": {"cell": {"a": 8.854, "c": 10.562}, "sites": [["La", "4a", 0, 0, 0.25], ["Pd", "8h", 0.1615, 0.6615, 0], ["F", "4d", 0, 0.5, 0], ["F", "8h", 0.3082, 0.8082, 0], ["F", "32m", 0.0589, 0.2257, 0.3708]], "relaxed_in": "r²SCAN", "starting_structure": "a calculated one from the Alexandria database"}, "values": {"filled_shells": {"La 5d": {"electrons_per_atom": 0.8, "centre_eV": -3.72, "lower_mark_eV": -6.0, "upper_mark_eV": -1.5}, "La 4f": {"electrons_per_atom": 0.2, "centre_eV": -2.95, "lower_mark_eV": -5.3, "upper_mark_eV": -1.1}, "Pd 4d": {"electrons_per_atom": 7.5, "centre_eV": -3.56, "lower_mark_eV": -6.2, "upper_mark_eV": -0.4}, "F 2p": {"electrons_per_atom": 5.5, "centre_eV": -2.83, "lower_mark_eV": -5.3, "upper_mark_eV": -1.0}}, "shares_within_0.3_eV_of_the_valence_band_top_percent": {"F 2p": 60, "Pd 4d": 38, "the rest": 2}, "shares_within_0.3_eV_of_the_conduction_band_bottom_percent": {"Pd 4d": 50, "F 2p": 41, "La 5d": 2, "the rest": 6}, "shares_of_the_highest_filled_state_percent": {"F 2p": 61, "Pd 4d": 38, "the rest": 2}, "shares_of_the_lowest_empty_state_percent": {"Pd 4d": 53, "F 2p": 31, "La 5d": 8, "the rest": 7}}, "ground_state": {"method": "r²SCAN", "program": "our DFT code", "energy_above_hull_meV_per_atom": 29, "magnetic_order": "none"}, "run_times": {"this_property": ["Our DFT code, r²SCAN single point with density of states (28 atoms, 4×4×4 k-mesh, 9×9×9 k-mesh for the density of states): 33 s on 16 vCPUs (AMD EPYC)."]}}